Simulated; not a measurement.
{"formula": "La2O2Te", "space_group": "I4/mmm", "property": "relaxed structure and ground state", "method": {"name": "BEEF-vdW", "program": "VASP 6.6.1", "in_general": "The crystal is relaxed with density functional theory in VASP, a plane-wave PAW code, using BEEF-vdW, a nonlocal van der Waals functional that was trained on molecules, solids and surfaces, with spin. DFT starts from a learned potential's guess (PET-MAD or PET-OMat) where that lies near the starting structure, and from the starting structure too where the guess goes far. A few collinear magnetic orders are tried wherever a moment survives, and the relaxation keeps the starting symmetry unless such an order lowers it. All this is at 0 K, for perfectly ordered crystals, without zero-point energy, spin–orbit coupling or a Hubbard U. VASP gives the energies, forces and stresses, and our own optimiser moves the atoms and the cell, with the stress corrected for the finite cutoff.", "caveats": ["Spin–orbit coupling, which is left out, may narrow this gap. In our tests on 257 tellurides, pooled over methods from PBE and r²SCAN to hybrids and G₀W₀, it took 0.2 eV off the gap in the median, and up to 0.6."]}, "values": {"volume_Å3_per_atom": 22.89, "density_g_per_cm3": 6.35, "formation_energy_eV_per_atom": -3.039, "band_gap_eV": 2.06, "least_direct_gap_eV": 2.13, "magnetic_order": "none"}, "structure": {"cell": {"a": 4.158, "c": 13.241}, "sites": [["La", "4e", 0, 0, 0.3408], ["O", "4d", 0, 0.5, 0.25], ["Te", "2a", 0, 0, 0]], "relaxed_in": "BEEF-vdW", "starting_structure": "a measured one from the Crystallography Open Database", "before_relaxation": {"space_group": "I4/mmm", "cell": {"a": 4.123, "c": 13.096}, "sites": [["La", "4e", 0, 0, 0.3417], ["O", "4d", 0, 0.5, 0.25], ["Te", "2a", 0, 0, 0]]}}, "measured": ["Measured at an unlisted temperature: a = 4.123 Å and c = 13.096 Å (Weber and Schleid, Zeitschrift für anorganische und allgemeine Chemie 625, 1833, 1999; COD 1522145). The relaxed volume is 2.8% larger. In the measured cell, the relaxed fractional coordinates put every atom within 0.02 Å of its measured place."], "notes_on_the_results": {"notes": ["Relaxed La₂O₂Te: space group I4/mmm, 5 atoms in the primitive cell, 22.89 Å³ per atom, 6.35 g/cm³", "Neighbours: La has 4 O at 2.40 Å and 4 Te at 3.62 Å [LaO₄Te₄ square antiprism]. O has 4 La at 2.40 Å. Te has 8 La at 3.62 Å. The shortest La–La distance is 3.80 Å.", "Formation energy: −3.039 eV per atom, from double hcp La (space group P6_3/mmc), O₂ molecules and trigonal Te (space group P3_121).", "Magnetism: no moments survive from a start with parallel spins.", "Band gap (BEEF-vdW): 2.06 eV, indirect, from a point near k = (0.3, 0, 0) to the zone-boundary point k = (0, 0, 1). The least direct gap is 2.13 eV, at Γ. Spin–orbit coupling, which is left out, may narrow this gap. In our tests on 257 tellurides, pooled over methods from PBE and r²SCAN to hybrids and G₀W₀, it took 0.2 eV off the gap in the median, and up to 0.6. Here k is in the reciprocal axes of the conventional cell."]}, "run_times": {"this_calculation": ["VASP, BEEF-vdW single point, 2 runs (5 atoms): 31 s (36 k-points, spin-polarised, light settings) and 47 s (200 k-points) on 16 vCPUs.", "The learned potential PET-OMat, finite-difference Hessian to precondition DFT's relaxation (5 atoms): 18 s on 4 vCPUs (Intel Xeon).", "VASP, BEEF-vdW relaxation (5 atoms, 36 k-points, 3 steps): 58 s on 16 vCPUs (Intel Xeon).", "VASP, BEEF-vdW single point with band energies (5 atoms, 72 k-points, bands at 90 k-points): 65 s on 16 vCPUs (AMD EPYC).", "Together these used 55 vCPU-minutes."]}}